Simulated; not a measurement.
{"formula": "SrInNbO5", "space_group": "C2/c", "property": "band gap under pressure", "method": {"name": "r²SCAN, from cells of slightly less and more volume with the shape and atoms relaxed, at 0 K", "program": "dft", "known_error": "In our tests of r²SCAN on nine mostly stiff crystals without moments, the gap's dE/d ln V was on average 1.0 eV from the measured one and its dE/dP 7 meV per GPa, though a soft crystal's error per GPa can be many times that."}, "notes": ["The remaining notes are on the crystal's structure and ground state.", "In a wide-gap oxide of Ti, V, Nb, Ta, Mo or W, the gap in r²SCAN is typically 0 to 15% below the measured edge of absorption, by our tests."], "caution": "Some of these results are doubtful; see the notes after them.", "structure": {"cell": {"a": 7.104, "b": 9.598, "c": 7.69, "beta": 114.21}, "sites": [["Sr", "4e", 0, 0.3229, 0.25], ["In", "4e", 0, 0.6892, 0.25], ["Nb", "4a", 0, 0, 0], ["O", "4e", 0, 0.0514, 0.25], ["O", "8f", 0.0964, 0.1967, 0.5803], ["O", "8f", 0.2074, 0.4512, 0.9196]], "relaxed_in": "r²SCAN", "starting_structure": "a guess, made by putting other elements into a known structure and scaling its cell"}, "values": {"gap_slope_with_pressure_meV_per_GPa": null, "gap_slope_with_log_volume_eV": null, "least_direct_gap_slope_with_log_volume_eV": -4.07, "hydrostatic_bulk_modulus_GPa": 74.8}, "ground_state": {"method": "r²SCAN", "program": "dft", "energy_above_hull_meV_per_atom": 120, "band_gap_eV": 3.15, "magnetic_order": "none"}, "notes_on_the_results": {"notes": ["With 2% less and more volume (steps of 0.02 in ln V), and the shape and atoms relaxed, the pressure changes by +1.50 and −1.49 GPa, which is a bulk modulus of 74.8 GPa. Each 1% of volume changes a by 0.89%, b by 0.07% and c by 0.41%, and the angles too.", "The r²SCAN gap changes by +79 meV when squeezed and by −89 meV when stretched. Those make no single slope. The squeezed side alone gives a dE/d ln V of −3.95 eV and the stretched side −4.43, and neither counts as a result.", "The least direct gap changes by +79 meV when squeezed and by −84 meV when stretched, so its dE/d ln V is −4.07 eV and its dE/dP is 54.5 meV per GPa.", "Its elastic constants didn't settle whether the structure is mechanically stable, and these results are for it with its symmetry kept."]}, "run_times": {"this_property": ["r²SCAN relaxation in a fixed cell, 7 runs (16 atoms, 160 k-points): from 12 s (2 steps) to 24 s (5 steps) on 16 vCPUs (AMD EPYC), summing to 2.2 min.", "r²SCAN single point with band energies, 3 runs (16 atoms, 45 k-points, bands at 58 k-points): 6 to 8 s each on 16 vCPUs (AMD EPYC), summing to 21 s.", "Together these used 42 vCPU-minutes."]}}